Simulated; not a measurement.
{"film": "organosilicate glass (SiCOH) with one methyl group to each Si", "guest": "Rb", "charge": "+1", "method": "Plane-wave PAW DFT in our DFT code, at Γ, in fixed periodic cells with one added atom of the guest. Many starts were proposed by a learned potential, and r²SCAN found every structure here, with a cutoff of 330 eV, coarse grids and a held total spin. Energies are single points at those structures, with a free spin and the program's search for lower electronic states, in r²SCAN, r²SCAN+rVV10 and PBEsol at 570 eV, and in HSE06 and DD-PBE0 at 510 eV. (The cutoffs are smooth, and the program's warnings quote their upper ends, 10% higher.) Another method may prefer another site, spin or path than r²SCAN's. DD-PBE0 is PBE0 with 1/ε∞ of exact exchange, here 0.47. A full shell with a wide gap was tested for a magnetic state only in r²SCAN. There is no spin–orbit coupling, and no thermal or zero-point term. A cell's highest filled and lowest empty Kohn–Sham levels are given where they lie at the guest, shifted for its images, which can put them outside the gap.", "cells": "The film is modelled by 5 periodic cells, with no surface, which were chosen from 12 for a low energy and a wide gap. Each was built from chosen groups, with no dangling bond, by Wooten, Winer and Weaire's bond switching on our own rough springs, at a chosen 1.3 g/cm³, so its chemistry is assumed, and a deposited film has more defects. The learned potential PET-MAD-S 1.6 then relaxed each, with or without a brief anneal, and kept whichever of 70 or more local disturbances lowered it, and r²SCAN+rVV10 relaxed it to zero stress. This record uses 3 of them.", "check_against_measurements": "This film and charge haven't been checked. In the method's main check, which it missed, singly charged ions' barriers in SiO₂ and As₂Se₃ were about a quarter too low. Six looser comparisons were from 56% too low to 31% too high, and four disputed or doubtful measurements were missed by factors of 2 to 9.", "known_errors": "Cells' barriers scatter by a median 21% of their mean. A missed chain leaves a barrier too high, and a missed site too low. Searched twice as hard from another seed, 11 barriers under 2.8 eV moved by a mean of 7% (37% at worst). Higher ones are usually too high: 11 moved by a mean of 12% (39% at worst), mostly downwards. The RPA, at r²SCAN's structures, differed from 113 full shells' barriers by a mean of 4%, and VASP's r²SCAN from 14 barriers by 1%. In cells four times as large, 9 barriers at charge +1 moved by a mean of 1.4%, and 3 other saddles weren't found again. Real films have rarer and deeper traps, and other defects, than a few small cells do.", "film_alone": {"atoms_in_a_cell": {"Si": 22, "C": 22, "O": 33, "H": 66}, "density_g_per_cm3": 1.5, "r²SCAN_permittivity_at_Γ_as_a_median_of_three_cells": {"static": 3.07, "optical": 2.14}, "gap_at_Γ_eV": {"r²SCAN": 6.06, "r²SCAN+rVV10": 5.91, "PBEsol": 5.47, "HSE06": 6.88, "DD-PBE0": 9.55}}, "definitions": "A cell's barrier is the highest top on the lowest chain of hops found that takes the guest from its lowest site to a site at least 10 Å away, and counts from the lowest site. The search, in r²SCAN, pulled the guest from the low sites in many directions, ran elastic bands between some of them, converged the saddles that mattered, and relaxed to both sides of each. The other methods were run only at the first site and r²SCAN's one or two highest tops, so they can miss their own highest. It's that atom's own barrier, with no field and no other defect. The charge is the whole cell's, and the barrier has no correction for its images. The film's strain energy is that of its atoms as they stand, with the guest taken away, over the untouched film. Its lasting change compares the last site with the first, each emptied and relaxed. Two of the film's atoms count as bonded up to 0.33 Å over their covalent radii's sum, unless both are Si, Ge, B or P and they share two or more N, O or C neighbours. A bond is listed as broken or made only if their distance also changes by over 0.5 Å, and a metal's contacts with metals, Si or Ge aren't listed.", "this_charge's_mean_energy_over_the_stablest_at_mid-gap_eV": {"r²SCAN": 0.0, "HSE06": 0.0}, "mean_barrier_eV": {"r²SCAN": 0.61, "r²SCAN+rVV10": 0.62, "PBEsol": 0.58, "HSE06": 0.61, "DD-PBE0": 0.54}, "methods_spread_percent_of_r²SCAN's": 13, "methods_agree_on_the_cells'_order": true, "rates": {"about": "log₁₀ of the rate a second of such a move, from each method's mean barrier, with an assumed prefactor of 10¹³ a second, no field, and the film and the charge unchanged. An error of 0.2 eV is 1.5 powers of ten at 400 °C.", "100 °C": {"r²SCAN": 4.8, "r²SCAN+rVV10": 4.6, "PBEsol": 5.2, "HSE06": 4.8, "DD-PBE0": 5.7, "r²SCAN's_slowest_and_fastest_cells": [3.4, 6.1]}, "400 °C": {"r²SCAN": 8.4, "r²SCAN+rVV10": 8.4, "PBEsol": 8.7, "HSE06": 8.4, "DD-PBE0": 9.0, "r²SCAN's_slowest_and_fastest_cells": [7.7, 9.1]}}, "by_cell": {"cell 1": {"search": "150 pulls and 6 bands met 62 sites and 19 converged saddles, in 8,299 force calls, of which the last 3,662 gained little or nothing.", "barrier_eV": {"r²SCAN": 0.61, "r²SCAN+rVV10": 0.64, "PBEsol": 0.58, "HSE06": 0.58, "DD-PBE0": 0.54}, "r²SCAN": {"lowest_site": {"film's_bonds_changed": "none", "neighbours_Å": "H 2.87, O 2.99, H 3.06, O 3.09, O 3.13, O 3.30, O 3.31", "guest's_Bader_charge_e": 0.92, "cell's_moment_μB": 0, "film's_strain_energy_eV": 0.32, "atoms_within_3.6_Å_of_the_guest_xyz": "H 0.70 -1.20 2.51; O 2.22 -1.02 -1.73; H -0.45 2.04 2.24; O 2.44 1.46 -1.21; H -1.68 -1.82 -1.91; O 2.40 1.43 1.42; H -2.75 0.96 -1.35; H -1.04 -3.00 -0.75; O -2.85 -1.33 0.99; O 1.60 -2.89 -0.09; H -1.18 1.96 -2.65; C 0.83 -2.29 2.55; C -1.93 -2.69 -1.30; H -0.13 -2.76 2.31"}, "highest_top": {"distance_from_the_lowest_site_Å": 6.0, "film's_bonds_changed_since_then": "none", "neighbours_Å": "H 2.78, H 2.90, H 2.93, H 3.00, H 3.03, H 3.04, H 3.09, H 3.09, O 3.28, O 3.43", "guest's_Bader_charge_e": 0.92, "cell's_moment_μB": 0, "film's_strain_energy_eV": 0.38, "atoms_within_3.6_Å_of_the_guest_xyz": "H 0.18 -0.73 -2.68; H 0.11 2.90 0.08; H 1.77 -0.01 2.34; H 1.15 -1.69 2.20; H -0.91 -1.09 2.67; H 0.96 2.41 1.58; H -2.09 -1.11 -1.99; H 2.77 1.18 -0.69; H 0.98 0.87 -2.81; H -1.94 -1.99 1.52; H -1.89 -2.43 -0.80; O -1.85 1.47 2.28; C 0.21 3.08 1.16; C -1.94 -1.32 2.38; C 2.01 -1.07 2.46; C 0.80 -0.08 -3.30; O -3.38 0.26 0.52; O 3.33 -1.25 -0.07; Si -2.91 0.24 2.08"}, "hops": [{"top_eV": 0.41, "neighbours_at_the_top_Å": "H 2.81, H 2.83, O 2.88, H 2.89, H 3.02, H 3.03, H 3.08, O 3.15, O 3.16, O 3.21", "next_site_eV": 0.01, "neighbours_there_Å": "H 2.88, O 2.98, H 3.07, O 3.09, O 3.11, O 3.27, O 3.39", "guest_moves_Å": 0.1, "film's_largest_move_Å": 1.8, "lesser_sites_passed": 2}, {"top_eV": 0.53, "neighbours_at_the_top_Å": "H 2.66, O 2.87, O 2.88, H 2.92, H 3.03, H 3.04, O 3.09", "next_site_eV": 0.27, "neighbours_there_Å": "H 2.86, O 2.88, H 2.90, H 2.94, O 2.94, H 2.99", "guest_moves_Å": 5.5, "film's_largest_move_Å": 2.6, "lesser_sites_passed": 2}, {"top_eV": 0.61, "neighbours_at_the_top_Å": "H 2.78, H 2.90, H 2.93, H 3.00, H 3.03, H 3.04, H 3.09, H 3.09, O 3.28, O 3.43", "next_site_eV": 0.44, "neighbours_there_Å": "O 2.93, H 3.01, H 3.06, O 3.07, O 3.10", "guest_moves_Å": 3.6, "film's_largest_move_Å": 2.4}, {"top_eV": 0.58, "neighbours_at_the_top_Å": "H 2.69, H 2.76, H 2.77, O 2.79, H 2.80, H 2.93, H 2.97, O 3.42", "next_site_eV": 0.0, "neighbours_there_Å": "H 2.87, O 2.99, H 3.06, O 3.09, O 3.13, O 3.30, O 3.31", "guest_moves_Å": 6.5, "film's_largest_move_Å": 1.8, "lesser_sites_passed": 3}], "film's_bonds_changed_at_the_end": "none", "lasting_change_in_the_film_eV": 0.0}}, "cell 2": {"search": "145 pulls and 5 bands met 92 sites and 20 converged saddles, in 10,220 force calls, of which the last 3,915 gained little or nothing.", "barrier_eV": {"r²SCAN": 0.71, "r²SCAN+rVV10": 0.69, "PBEsol": 0.65, "HSE06": 0.75, "DD-PBE0": 0.63}, "r²SCAN": {"lowest_site": {"film's_bonds_changed": "none", "neighbours_Å": "H 2.70, H 2.87, H 2.87, H 2.91, O 2.91, O 3.02, H 3.04, O 3.06, O 3.40", "guest's_Bader_charge_e": 0.91, "cell's_moment_μB": 0, "film's_strain_energy_eV": 0.42, "atoms_within_3.6_Å_of_the_guest_xyz": "H 0.24 -2.61 0.66; H -1.03 -1.84 -1.95; H -2.11 0.81 -1.77; H -0.64 0.87 2.70; O 2.24 1.85 0.19; O 1.13 1.79 -2.16; H 0.66 -1.60 -2.50; O -2.88 -0.67 0.79; H 0.15 -1.71 2.78; H -1.80 1.95 1.90; C -1.69 1.16 2.66; H 3.17 -1.10 0.20; Si 1.57 2.81 -0.96; C -0.35 -1.85 -2.80; O 0.20 3.38 -0.29; H 1.40 -0.49 3.09; H 3.03 -0.74 -1.53; H -1.02 -3.39 -0.33; C -0.24 -3.55 0.41"}, "highest_top": {"distance_from_the_lowest_site_Å": 9.4, "film's_bonds_changed_since_then": "none", "neighbours_Å": "H 2.68, H 2.74, O 2.84, H 2.84, O 2.85, H 2.95, O 2.98, O 3.01, O 3.02", "guest's_Bader_charge_e": 0.89, "cell's_moment_μB": 0, "film's_strain_energy_eV": 0.94, "atoms_within_3.6_Å_of_the_guest_xyz": "H -0.45 -0.43 2.61; H 0.93 -1.47 2.12; O 0.70 1.69 -2.17; H -2.42 1.03 1.07; O -0.83 -0.35 -2.70; H 1.73 -2.38 0.17; C 0.58 -0.71 2.82; O 0.44 2.94 0.07; O 1.88 1.63 1.70; O -2.56 -1.20 -1.04; Si 0.36 0.56 -3.28; H -0.55 -3.40 0.33; Si 0.17 3.11 -1.52; Si 1.82 0.65 2.98; Si -2.02 -1.46 -2.55"}, "hops": [{"top_eV": 0.59, "neighbours_at_the_top_Å": "H 2.65, H 2.79, H 2.90, H 2.90, H 2.92, H 3.00, O 3.01, O 3.04, H 3.06", "next_site_eV": 0.01, "neighbours_there_Å": "H 2.87, H 2.88, O 2.92, O 2.93, H 2.98, O 3.21", "guest_moves_Å": 6.3, "film's_largest_move_Å": 2.2, "lesser_sites_passed": 4}, {"top_eV": 0.4, "top_is": "the highest point of a pull or a band, as no saddle converged", "neighbours_at_the_top_Å": "H 2.60, O 2.87, O 2.91, H 2.91, H 2.99, O 3.00, H 3.09, H 3.10, O 3.22, O 3.27", "next_site_eV": 0.21, "neighbours_there_Å": "H 2.65, H 2.91, H 2.91, O 2.93, O 3.00, O 3.02, O 3.12, O 3.16", "guest_moves_Å": 3.8, "film's_largest_move_Å": 1.9}, {"top_eV": 0.42, "top_is": "the highest point of a pull or a band, as no saddle converged", "neighbours_at_the_top_Å": "H 2.77, H 2.81, H 2.88, H 2.90, O 2.93, H 2.93, H 2.94, O 3.13, O 3.24", "next_site_eV": 0.01, "neighbours_there_Å": "H 2.86, H 2.87, O 2.93, O 2.93, H 2.97, O 3.20", "guest_moves_Å": 3.8, "film's_largest_move_Å": 3.0}, {"top_eV": 0.43, "top_is": "the highest point of a pull or a band, as no saddle converged", "neighbours_at_the_top_Å": "H 2.58, H 2.87, O 2.87, O 2.90, H 2.91, O 2.96, H 3.10, H 3.11, O 3.38", "next_site_eV": 0.21, "neighbours_there_Å": "H 2.64, H 2.91, H 2.91, O 2.94, O 3.00, O 3.01, H 3.10, O 3.13, O 3.15", "guest_moves_Å": 3.8, "film's_largest_move_Å": 2.0}, {"top_eV": 0.35, "neighbours_at_the_top_Å": "H 2.63, H 2.89, H 2.94, O 2.96, O 2.96, O 3.01, H 3.10, O 3.11, O 3.13", "next_site_eV": 0.2, "neighbours_there_Å": "H 2.75, H 2.81, O 2.87, O 2.88, H 2.95, O 2.97, H 3.01, O 3.43", "guest_moves_Å": 0.9, "film's_largest_move_Å": 2.4, "lesser_sites_passed": 1}, {"top_eV": 0.71, "neighbours_at_the_top_Å": "H 2.68, H 2.74, O 2.84, H 2.84, O 2.85, H 2.95, O 2.98, O 3.01, O 3.02", "next_site_eV": 0.43, "neighbours_there_Å": "H 2.71, H 2.77, O 2.77, H 2.90, O 2.92, O 2.93, H 2.93, O 3.06", "guest_moves_Å": 4.1, "film's_largest_move_Å": 2.0, "lesser_sites_passed": 1}], "film's_bonds_changed_at_the_end": "none", "lasting_change_in_the_film_eV": 0.0}}, "cell 3": {"search": "227 pulls and 8 bands met 82 sites and 16 converged saddles, in 9,910 force calls, of which the last 3,766 gained little or nothing.", "barrier_eV": {"r²SCAN": 0.51, "r²SCAN+rVV10": 0.53, "PBEsol": 0.5, "HSE06": 0.51, "DD-PBE0": 0.45}, "r²SCAN": {"lowest_site": {"film's_bonds_changed": "none", "neighbours_Å": "H 2.87, O 2.93, O 2.94, H 2.99, H 3.01, O 3.04, O 3.05, O 3.09", "guest's_Bader_charge_e": 0.91, "cell's_moment_μB": 0, "film's_strain_energy_eV": 0.38, "atoms_within_3.6_Å_of_the_guest_xyz": "H -2.52 0.38 -1.31; O 1.82 -1.98 1.16; O -1.70 2.21 0.94; H 0.15 -0.66 2.91; H -1.45 1.53 -2.15; O 2.44 0.43 1.76; O 0.53 2.09 2.16; O -2.33 -1.76 1.01; H 2.57 1.52 -0.91; H 0.46 3.01 -1.02; C -2.42 1.40 -1.66; H 2.71 0.22 -2.12"}, "highest_top": {"distance_from_the_lowest_site_Å": 6.6, "film's_bonds_changed_since_then": "none", "neighbours_Å": "H 2.78, H 2.83, H 2.92, O 2.93, O 2.95, H 2.99, O 3.01, O 3.16", "guest's_Bader_charge_e": 0.9, "cell's_moment_μB": 0, "film's_strain_energy_eV": 0.61, "atoms_within_3.6_Å_of_the_guest_xyz": "H -0.67 2.37 -1.28; H 1.28 -0.27 2.51; H 0.69 -0.28 -2.82; O -1.93 -2.20 -0.04; O 0.50 -2.87 0.45; H 2.03 -1.08 -1.91; O -0.75 2.03 2.09; H -0.15 -1.27 2.86; O -2.75 1.46 0.55; C 0.94 -1.27 2.78; C -0.78 3.16 -0.54; Si -1.76 2.68 0.96; C 1.43 -1.09 -2.83; H 2.93 1.15 1.37; Si 1.57 -2.59 1.63; Si -0.81 -3.32 -0.41; H 0.22 3.54 -0.29"}, "hops": [{"top_eV": 0.38, "neighbours_at_the_top_Å": "H 2.67, O 2.80, O 2.82, H 2.84, H 2.90, H 3.08", "next_site_eV": 0.25, "neighbours_there_Å": "H 2.73, O 2.80, O 2.84, H 2.90, H 2.92, H 2.95, O 2.97, H 3.00, H 3.00, H 3.02, O 3.29", "guest_moves_Å": 3.2, "film's_largest_move_Å": 0.9}, {"top_eV": 0.46, "neighbours_at_the_top_Å": "H 2.76, H 2.85, H 2.89, O 2.96, O 2.96, O 2.96, O 3.25, O 3.29", "next_site_eV": 0.37, "neighbours_there_Å": "H 2.77, H 2.87, O 2.90, H 2.96, H 2.98, O 3.00, O 3.09, H 3.10, O 3.13", "guest_moves_Å": 1.6, "film's_largest_move_Å": 4.1, "lesser_sites_passed": 1}, {"top_eV": 0.51, "neighbours_at_the_top_Å": "H 2.78, H 2.83, H 2.92, O 2.93, O 2.95, H 2.99, O 3.01, O 3.16", "next_site_eV": 0.15, "neighbours_there_Å": "O 2.76, H 2.89, H 2.98, O 3.02, O 3.03, H 3.04, O 3.08, H 3.09, O 3.14", "guest_moves_Å": 4.0, "film's_largest_move_Å": 2.5, "lesser_sites_passed": 1}, {"top_eV": 0.29, "top_is": "a site with next to no barrier beside it", "neighbours_at_the_top_Å": "O 2.87, H 2.89, O 2.95, O 2.99, H 3.07, O 3.44", "next_site_eV": 0.29, "neighbours_there_Å": "O 2.87, H 2.89, O 2.95, O 2.99, H 3.07, O 3.44", "guest_moves_Å": 2.6, "film's_largest_move_Å": 2.7, "lesser_sites_passed": 1}], "film's_bonds_changed_at_the_end": "none", "lasting_change_in_the_film_eV": 0.0}}}, "run_times": ["further relaxations at one charge, in r²SCAN at the searches' cutoff, in our DFT code, 3 runs (144 atoms): 51 to 62 s each on one H100.", "a stretch of the search for hops, in r²SCAN at the searches' cutoff, in our DFT code, 3 runs (144 atoms): 824 to 1,040 s each on one H100.", "single points in r²SCAN, with the search for lower states, in our DFT code, 9 runs (143 to 144 atoms): 122 to 397 s each on 8 vCPUs (AMD EPYC 9755).", "single points in r²SCAN, then r²SCAN+rVV10, then PBEsol, with the search for lower states, in our DFT code, 9 runs (144 atoms): 99 to 132 s each on 8 vCPUs (AMD EPYC 9755).", "single points in HSE06, then DD-PBE0, with the search for lower states, in our DFT code, 9 runs (144 atoms): 15 to 31 s each on one H100.", "relaxations of the film with the guest taken out, in r²SCAN at the searches' cutoff, in our DFT code, 3 runs (143 atoms): 393 to 511 s each on 4 vCPUs (AMD EPYC 9755)."]}